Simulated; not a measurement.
{"formula": "TiFe2Ir", "space_group": "P4/mmm", "property": "relaxed structure and formation energy", "method": {"name": "r²SCAN", "program": "dft", "known_error": "On magnetic metals in our tests, it missed measured formation enthalpies by 0.08 eV per atom and volumes by 2% on average. Its competing phases and elements may have used any of our builds. Put on one zero, their energies agreed within 0.13 meV per atom in nine of ten, but about one magnetic run in fifty ended in another state."}, "notes": ["A learned potential took the relaxation's first steps, and DFT finished it. No distortion of lower symmetry was looked for, except any that an order of spins or orbitals brings, so the crystal may be unstable against one.", "The values with spin–orbit coupling rest on a further run, with no atom moved and the spins started along c. All the others leave it out.", "The hull is built from a list of measured and predicted phases of these elements, in the same method. Most of those were relaxed by a learned potential and then loosely by DFT, which in a few left the potential's cell as it was.", "In our tests the cohesive energies of 22 transition metals missed by 0.4 eV per atom on average, and a compound carries its elements' errors in proportion.", "The states at the Fermi level are averaged over about 0.1 eV.", "The formation energy is relative to ω-Ti (lower in r²SCAN than its usual form), ferromagnetic bcc Fe and fcc Ir.", "Our list of phases has no other structure of this formula, so none was compared.", "r²SCAN puts the magnetic metals Cr, Fe and Co too low in energy beside many of their compounds, so one that has been made can seem unstable, most of all where that element is among its competing phases. In our tests, the formation energies of CoSb, Co₂P, Zr₂Co, HfCo₂, FeGe, FeSi and Cr₃Si lay about 0.1 to 0.2 eV per atom above measured ones, but those of Pt's alloys with Cr or Fe (CrPt₃, FePt, FePt₃ and Fe₃Pt) lay about as far below.", "r²SCAN can give a metal moments that are too large, or that the real one lacks, and can choose the wrong order."], "values": {"formation_energy_eV_per_atom": -0.372, "energy_above_hull_meV_per_atom": 106, "cohesive_energy_eV_per_atom": 5.66, "band_gap_eV": 0.0, "states_at_fermi_level_per_eV_per_atom": 0.41, "unenhanced_sommerfeld_coefficient_mJ_per_K2_per_mol_of_atoms": 0.96, "density_g_per_cm3": 10.86, "volume_Å3_per_atom": 13.45, "magnetic_order": "ferrimagnetic", "kind_of_order_is_decided_in_this_method": true, "net_moment_μB_per_formula_unit": 4.84, "formation_energy_with_spin_orbit_eV_per_atom": -0.368, "band_gap_with_spin_orbit_eV": 0.0, "states_at_fermi_level_with_spin_orbit_per_eV_per_atom": 0.42, "dimensions_of_bonding": 3, "is_polar": false, "nearest_neighbours_Å": {"Fe–Fe": 2.56, "Ti–Ir": 2.56}, "neighbours": {"Ti": "4 Ir at 2.56 Å and 8 Fe at 2.73 Å [cuboctahedron]", "Fe": "4 Fe at 2.56 Å, 4 Ti at 2.73 Å and 4 Ir at 2.73 Å [cuboctahedron]", "Ir": "4 Ti at 2.56 Å and 8 Fe at 2.73 Å [cuboctahedron]"}, "shortest_distances_of_other_pairs_Å": {"Ti–Ti": 3.63, "Ir–Ir": 3.63}, "lowest_mixture_of_other_formulas": [{"formula": "TiIr", "space_group": "Cmmm", "share_of_atoms": 0.5, "formation_energy_eV_per_atom": -0.957, "structure_is_from": "OQMD"}, {"formula": "Fe", "share_of_atoms": 0.5}], "energy_above_that_mixture_meV_per_atom": 106}, "structure": {"cell": {"a": 3.625, "c": 4.094}, "sites": [["Ti", "1a", 0, 0, 0], ["Fe", "2e", 0, 0.5, 0.5], ["Ir", "1c", 0.5, 0.5, 0]], "relaxed_in": "r²SCAN", "before_relaxation": {"source": "a calculated one from the Alexandria database", "space_group": "P4/mmm", "cell": {"a": 3.664, "c": 4.016}, "sites": [["Ti", "1a", 0, 0, 0], ["Fe", "2e", 0, 0.5, 0.5], ["Ir", "1c", 0.5, 0.5, 0]]}}, "run_times": {"relaxation_and_ground_state": ["The learned potential PET-OMat, first guess at the structure, which DFT may not use (4 atoms): 9 s on 4 vCPUs (AMD EPYC).", "r²SCAN single point, 2 runs (4 atoms, spin-polarised): 11 s (192 k-points) and 18 s (588 k-points, light settings) on 4 vCPUs (Intel Xeon).", "r²SCAN relaxation (4 atoms, 686 k-points, spin-polarised, 5 steps): 17 s on 4 vCPUs (Intel Xeon).", "r²SCAN relaxation, 6 runs (spin-polarised): from 4 s (4 atoms, 686 k-points, 4 steps) to 32 s (16 atoms, 200 k-points, 5 steps) on 16 vCPUs, summing to 91 s.", "r²SCAN single point, 16 runs: from 5 s (4 atoms, 588 k-points, light settings) to 36 s (8 atoms, 784 k-points, spin-polarised) on 4 vCPUs (Intel Xeon), summing to 4.6 min.", "r²SCAN single point (16 atoms, 392 k-points, spin-polarised): 13 s on 16 vCPUs (AMD EPYC).", "r²SCAN single point with band energies (4 atoms, 3,718 k-points, bands at 343 k-points, spin-polarised): 8 s on 16 vCPUs (Intel Xeon).", "r²SCAN single point with density of states (4 atoms, 2,662 k-points, spin-polarised): 27 s on 4 vCPUs (Intel Xeon).", "r²SCAN+SOC single point with density of states (4 atoms, 2,662 k-points): 21 s on 16 vCPUs (Intel Xeon).", "Together these used 59 vCPU-minutes."]}}